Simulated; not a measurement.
{"formula": "YCoRu2Ga4", "space_group": "R-3m", "property": "relaxed structure and formation energy", "method": {"name": "r²SCAN", "program": "dft", "known_error": "On magnetic metals in our tests, it missed measured formation enthalpies by 0.08 eV per atom and volumes by 2% on average. Its competing phases and elements may have used any of our builds. Put on one zero, their energies agreed within 0.13 meV per atom in nine of ten, but about one magnetic run in fifty ended in another state."}, "notes": ["A learned potential took the relaxation's first steps, and DFT finished it. No distortion of lower symmetry was looked for, except any that an order of spins or orbitals brings, so the crystal may be unstable against one.", "The hull is built from a list of measured and predicted phases of these elements, in the same method. Most of those were relaxed by a learned potential and then loosely by DFT, which in a few left the potential's cell as it was.", "In our tests the cohesive energies of 22 transition metals missed by 0.4 eV per atom on average, and a compound carries its elements' errors in proportion.", "The states at the Fermi level are averaged over about 0.1 eV.", "A label such as Ga1 counts that element's sites, in the structure's order.", "Our list of phases has no other structure of this formula, so none was compared.", "r²SCAN puts the magnetic metals Cr, Fe and Co too low in energy beside many of their compounds, so one that has been made can seem unstable, most of all where that element is among its competing phases. In our tests, the formation energies of CoSb, Co₂P, Zr₂Co, HfCo₂, FeGe, FeSi and Cr₃Si lay about 0.1 to 0.2 eV per atom above measured ones, but those of Pt's alloys with Cr or Fe (CrPt₃, FePt, FePt₃ and Fe₃Pt) lay about as far below."], "caution": "Some of these results are doubtful; see the notes after them.", "structure": {"cell": {"a": 4.166, "c": 25.15}, "sites": [["Y", "3a", 0, 0, 0], ["Co", "3b", 0, 0, 0.5], ["Ru", "6c", 0, 0, 0.2363], ["Ga", "6c", 0, 0, 0.1338], ["Ga", "6c", 0, 0, 0.4033]], "relaxed_in": "r²SCAN", "before_relaxation": {"source": "a calculated one from the Alexandria database", "space_group": "R-3m", "cell": {"a": 4.211, "c": 25.111}, "sites": [["Y", "3a", 0, 0, 0], ["Co", "3b", 0, 0, 0.5], ["Ru", "6c", 0, 0, 0.2367], ["Ga", "6c", 0, 0, 0.1331], ["Ga", "6c", 0, 0, 0.4018]]}}, "values": {"formation_energy_eV_per_atom": -0.404, "energy_above_hull_meV_per_atom": 110, "cohesive_energy_eV_per_atom": 4.5, "band_gap_eV": 0.0, "states_at_fermi_level_per_eV_per_atom": 0.49, "unenhanced_sommerfeld_coefficient_mJ_per_K2_per_mol_of_atoms": 1.16, "density_g_per_cm3": 8.29, "volume_Å3_per_atom": 15.75, "magnetic_order": "antiferromagnetic", "kind_of_order_is_decided_in_this_method": true, "net_moment_μB_per_formula_unit": 0.0, "dimensions_of_bonding": 3, "is_polar": false, "nearest_neighbours_Å": {"Co–Ga": 2.43, "Ru–Ga": 2.5, "Y–Ga": 2.98}, "neighbours": {"Y": "8 Ga (6 at 2.98 and 2 at 3.37 Å) and 6 Ru at 3.43 Å", "Co": "8 Ga (2 at 2.43 and 6 at 2.54 Å) and 6 Ru at 2.98 Å", "Ru": "7 Ga (3 at 2.50 and 4 at 2.58 Å), 3 Co at 2.98 Å and 3 Y at 3.43 Å", "Ga1": "3 Co at 2.54 Å, 4 Ru at 2.58 Å, 6 Ga (3 at 2.89 and 3 at 2.92 Å) and 1 Y at 3.37 Å", "Ga2": "1 Co at 2.43 Å, 3 Ru at 2.50 Å, 3 Ga at 2.89 Å and 3 Y at 2.98 Å"}, "lowest_mixture_of_other_formulas": [{"formula": "Y2Ru5Ga9", "space_group": "I4/mmm", "share_of_atoms": 0.8, "formation_energy_eV_per_atom": -0.569, "structure_is_by_analogy": true}, {"formula": "Co", "share_of_atoms": 0.125}, {"formula": "YGa2", "space_group": "P6/mmm", "share_of_atoms": 0.075, "formation_energy_eV_per_atom": -0.773, "structure_is_from": "the Materials Project"}], "energy_above_that_mixture_meV_per_atom": 110}, "notes_on_the_results": {"notes": ["The formation energy is relative to hcp Y (ferromagnetic in r²SCAN, unlike the real metal; the moments lower that metal by about 40 meV per Y atom), ferromagnetic fcc Co (lower in r²SCAN than its usual form), hcp Ru and α-Ga.", "Only some starts reach its moments, and DFT often gives such a metal moments that the real one lacks, so this one's may not be real."]}, "run_times": {"relaxation_and_ground_state": ["The learned potential PET-OMat, first guess at the structure, which DFT may not use (8 atoms): 11 s on 4 vCPUs (AMD EPYC).", "r²SCAN single point, 10 runs (8 atoms): from 8 s (338 k-points, light settings) to 21 s (338 k-points, spin-polarised, light settings) on 4 vCPUs (AMD EPYC), summing to 2.1 min.", "r²SCAN single point, 5 runs (spin-polarised): from 14 s (16 atoms, 196 k-points, light settings) to 48 s (32 atoms, 100 k-points, light settings) on 16 vCPUs (AMD EPYC), summing to 2.2 min.", "r²SCAN relaxation, 5 runs (spin-polarised): from 14 s (8 atoms, 392 k-points, 5 steps) to 34 s (16 atoms, 144 k-points, 5 steps) on 16 vCPUs (AMD EPYC), summing to 96 s.", "r²SCAN single point with band energies (16 atoms, 400 k-points, bands at 261 k-points, spin-polarised): 83 s on 16 vCPUs (AMD EPYC).", "Together these used 92 vCPU-minutes."]}}